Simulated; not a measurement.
{"formula": "ZnNi2WO6", "space_group": "R3", "property": "magnetic ground state among collinear orders", "method": {"name": "r²SCAN+U (U = 2.4 eV on Ni and 3 eV on W)", "program": "dft", "known_error": "On oxides and halides with a U in our tests, it told rightly whether a magnet has a net moment or is an antiferromagnet in 158 of 184, missed measured ordered moments by 0.3 μB on average, and gave an order to 10 of 11 that really have none. Its competing phases and elements may have used any of our builds. Put on one zero, their energies agreed within 0.13 meV per atom in nine of ten, but about one magnetic run in fifty ended in another state."}, "notes": ["The moments are spins alone, and a site's is that within a sphere whose radius is about 0.4 of its atom's shortest bond.", "A label such as Ni1 counts that element's sites, in the structure's order.", "The values with spin–orbit coupling rest on a further run, with no atom moved and the spins started along c. All the others leave it out.", "In our tests on oxides of divalent Mn or Ni, the gap in r²SCAN with a U was mostly too narrow, by up to 1.8 eV."], "caution": "Some of these results are doubtful; see the notes after them.", "values": {"magnetic_order": "antiferromagnetic", "kind_of_order_is_decided_in_this_method": true, "net_moment_μB_per_formula_unit": 0.0, "site_moments_μB": {"Ni1": [1.67, -1.67], "Ni2": [1.68, -1.68], "O1": [0.05, -0.05]}, "with_spin_orbit": {"sizes_of_spin_moments_μB": {"Ni": 1.67}}, "without_it_on_the_same_k_points": {"sizes_of_spin_moments_μB": {"Ni": 1.68}}, "list_of_orders": [{"order": "the ground state's order (spins opposed in half of the Ni1–Ni2 pairs at 3.76 Å and none of the Ni1–Ni1 pairs at 5.12 Å)", "energy_meV_per_magnetic_atom": -14.2}, {"order": "spins opposed in all of the Ni1–Ni2 pairs at 3.76 Å and none of the Ni1–Ni1 pairs at 5.12 Å", "energy_meV_per_magnetic_atom": -13.5}, {"order": "spins opposed in 2/3 of the Ni1–Ni2 pairs at 3.76 Å and 2/3 of the Ni1–Ni1 pairs at 5.12 Å", "energy_meV_per_magnetic_atom": -9.9}, {"order": "parallel spins", "energy_meV_per_magnetic_atom": 0}]}, "structure": {"cell": {"a": 5.122, "c": 13.944}, "sites": [["Zn", "3a", 0, 0, 0], ["Ni", "3a", 0, 0, 0.2232], ["Ni", "3a", 0, 0, 0.724], ["W", "3a", 0, 0, 0.522], ["O", "9b", 0.0216, 0.6843, 0.1286], ["O", "9b", 0.0441, 0.3734, 0.2879]], "relaxed_in": "r²SCAN+U (U = 2.4 eV on Ni and 3 eV on W)", "starting_structure": "a calculated one, made by putting other elements into a structure from the Materials Project or the Crystallography Open Database and relaxing it with the learned potential PET-OMat"}, "ground_state": {"method": "r²SCAN+U", "program": "dft", "energy_above_hull_meV_per_atom": 50}, "notes_on_the_results": {"notes": ["By their coarse meshes of k-points, the list's energies can be several meV off.", "Spins are opposed in half of the Ni1–Ni2 pairs at 3.76 Å and in none of the Ni1–Ni1 pairs at 5.12 Å. The spins form (001) layers 2.3 Å apart, two up and two down.", "This is the lowest state found from nine collinear starts. The list's distances and energies, per Ni, are from rougher runs with fewer k-points, on the structure relaxed from parallel spins. With the two compared states relaxed and with the full k-points, this state lies 15.5 meV per Ni below parallel spins. The list leaves out further states, from −9.2 up."]}}